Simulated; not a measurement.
{"formula": "TiS2", "space_group": "Fd-3m", "property": "surface energy and work function", "of": {"face": "(1 0 0)", "termination": "TiS2, with TiS2 at 2.45 Å beneath it as cut"}, "method": {"name": "r²SCAN on a slab", "program": "dft", "known_error": "In our r²SCAN tests, work functions were 0.2 eV too low on average and up to 0.7 (37 faces of 16 crystals), and five elements' mean surface energies within 21% of measurement; compounds' are untested."}, "notes": ["The surface stress is rough: in our test on one face of a metal, it went from 0.8 to 1.9 N/m with the mesh and the thickness.", "The cut breaks 8.3 Ti–S (2.43 Å) bonds per nm², for the two new faces together.", "The slab is bare and stoichiometric. A learned potential (PET-OMat) chose its cut and starting positions, from which r²SCAN relaxed it. A reconstruction may have been missed, and no other thickness was tried.", "The remaining notes are on the crystal's structure and ground state.", "A real form can lie above another if it is made at high pressure or temperature. DFT can also misrank two forms, as r²SCAN puts rutile above anatase, and hcp Co above bcc."], "caution": "The crystal's structure or ground state is in some doubt; see the notes after the results.", "values": {"surface_energy_J_per_m2": 0.44, "work_function_eV": 5.98, "tensile_surface_stress_averaged_over_directions_N_per_m": 0.2, "outer_atoms_move_out_from_slab_middle_A": {"S": {"least": 0.01, "greatest": 0.15}, "Ti": -0.26}}, "structure": {"origin_choice": 2, "cell": {"a": 9.813}, "sites": [["Ti", "16c", 0, 0, 0], ["S", "32e", 0.2473, 0.2473, 0.2473]], "relaxed_in": "r²SCAN", "starting_structure": "a calculated one from the Materials Project", "slab": {"atoms": 36, "thickness_A": 14.7, "surface_cell": {"a": 6.94, "b": 6.94, "gamma": 90.0}}}, "ground_state": {"method": "r²SCAN", "program": "dft", "energy_above_hull_meV_per_atom": 17, "magnetic_order": "none"}, "notes_on_the_results": {"notes": ["The slab has a gap of 0.13 eV, at whose middle the Fermi level is taken.", "The remaining notes are on the crystal's structure and ground state.", "The crystal lies 17 meV per atom above another structure of this formula, one from the Materials Project in space group P-3m1.", "The ground state's bands, in r²SCAN, touch or overlap only slightly, and that functional can close a real gap."]}, "run_times": {"this_property": ["The learned potential PET-OMat, first guess at the structure, which DFT may not use (12 atoms): 10 s on 4 vCPUs (Intel Xeon).", "The learned potential PET-OMat, screening and relaxations of candidate slabs, 3 runs (at most 112 atoms): from 58 s (1 face) to 3.9 min (8 faces) on 16 vCPUs (AMD EPYC), summing to 6.7 min.", "r²SCAN relaxation in a fixed cell, 2 runs (36 atoms, cell with vacuum): 4 s (36 k-points, 4 steps) and 4 s (24 k-points, 5 steps) on one H100 GPU.", "r²SCAN relaxation in a fixed cell (48 atoms, 18 k-points, cell with vacuum, 5 steps): 38 s on 16 vCPUs (AMD EPYC).", "r²SCAN single point, 3 runs: from 30 s (12 atoms, 896 k-points) to 79 s (36 atoms, 64 k-points, cell with vacuum) on 4 vCPUs, summing to 2.7 min.", "r²SCAN single point, 3 runs: from 32 s (48 atoms, 40 k-points, cell with vacuum) to 56 s (24 atoms, 480 k-points) on 16 vCPUs, summing to 2.0 min.", "r²SCAN single point with band energies (36 atoms, 64 k-points, bands at 10 k-points, cell with vacuum): 1.8 min on 4 vCPUs (AMD EPYC 7R32).", "r²SCAN single point with band energies, 2 runs (bands at 14 k-points, cell with vacuum): 37 s (36 atoms, 48 k-points) and 50 s (48 atoms, 40 k-points) on 16 vCPUs (AMD EPYC).", "Together these used 3.2 vCPU-hours and 8 s of an H100.", "These runs were for 3 cuts of its faces together."]}}